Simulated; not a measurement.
{"formula": "Cu2UO2(PO4)2", "space_group": "C2/m", "property": "refractive index and optical absorption", "method": {"name": "r²SCAN by independent particles, moved to HSE06's gap, without excitons, local fields, phonons or spin–orbit coupling", "program": "dft", "known_error": "We have no test on magnets, and in our tests on 54 other crystals with direct gaps over 1.2 eV, it missed the refractive index measured below the gap by 3% on average."}, "notes": ["Spin–orbit coupling, which is left out, narrows the band gap by an estimated 0.09 eV, and may move the onsets by as much.", "The onsets share the error of HSE06's gap. In our tests on nine magnetic oxides of copper, HSE06's gap was always wider than the measured one, by 1.4 eV on average.", "The remaining notes are on the crystal's structure and ground state.", "r²SCAN can choose the wrong magnetic order, or give one to a crystal that really has none."], "caution": "The crystal's structure or ground state is in some doubt; see the notes after the results.", "values": {"refractive_index_at_long_wavelengths": 1.79, "electronic_permittivity": 3.22, "refractive_index_at_589_nm": 1.83, "refractive_index_at_589_nm_by_polarisation": {"at 14° from a": 1.76, "along b": 1.85, "at 31° from c": 1.88}, "birefringence_at_long_wavelengths": 0.119, "birefringence_at_589_nm": 0.125, "abbe_number": 29, "onset_of_direct_absorption_at_1_per_μm_eV": 4.17, "onset_above_band_gap_eV": 0.13, "onset_of_direct_absorption_at_10_per_μm_eV": 4.23, "direct_absorption_at_589_nm_per_μm": 0, "efficiency_of_an_ideal_solar_cell_0.5_μm_thick_by_direct_absorption_percent": 0.0}, "structure": {"cell": {"a": 14.124, "b": 5.775, "c": 5.036, "beta": 107.42}, "sites": [["Cu", "4e", 0.25, 0.25, 0], ["U", "2c", 0, 0, 0.5], ["P", "4i", 0.3502, 0, 0.5822], ["O", "4i", 0.0928, 0, 0.8365], ["O", "4i", 0.2796, 0, 0.276], ["O", "4i", 0.284, 0, 0.7806], ["O", "8j", 0.0878, 0.2815, 0.3671]], "relaxed_in": "r²SCAN", "starting_structure": "a calculated one from the Materials Project"}, "ground_state": {"method": "r²SCAN", "program": "dft", "energy_above_hull_meV_per_atom": 0, "magnetic_order": "antiferromagnetic"}, "notes_on_the_results": {"notes": ["Every transition is moved up by 2.30 eV, which makes the least direct gap 4.17 eV, as in HSE06. The band gap in HSE06 is 4.04 eV, and without phonons nothing is absorbed between the two.", "The transition across r²SCAN's least direct gap is weak: its Kane energy 2|p|²/m is 0.08 eV, as a mean over polarisations. Several states lie at each end, and the Kane energy is summed over those at one end. No transition at that point up to 3.0 eV higher has a mean Kane energy of 1 eV. But absorption is strong just above that gap, so the transition across the least direct gap doesn't describe the edge.", "The polarisations' onsets lie close together: their spread, from where one reaches 1 per μm to where all do, is 0.01 eV.", "Up to 11 eV, the mean ε₂, smoothed, has 5 peaks, of which the lowest in energy and the most prominent are 1.5 at 4.4 eV, 1.9 at 5.4 eV, 2.0 at 6.1 eV and 1.9 at 6.8 eV.", "The shift exceeds the gap that it corrects, so the strength of the absorption near the edge is uncertain. Where that absorption is strong, the index is uncertain too, even at long wavelengths. In a magnet one shift for all transitions is crude, and those within an ion's own shell, which colour many such crystals, are missing. Local fields, which are strong in a molecule or a molecular ion, would lower the index most along its bonds, and can halve the birefringence. If p, d or f levels of uranium form a band edge, spin–orbit coupling mixes them, which can brighten a weak or forbidden transition, though not one that parity forbids. r²SCAN misplaces the f levels of uranium, so the transitions from or to them are unreliable.", "A uranyl group also absorbs light from about 2.5 eV (Skrodzki et al., 2018, Sci. Rep. 8, 11629), by an excitation within the group, which a band gap leaves out.", "The remaining notes are on the crystal's structure and ground state.", "Without a U, the gap in r²SCAN of a compound with moments on an open d shell can be several times too narrow."]}, "run_times": {"this_property": ["HSE06 single point with band energies (30 atoms, 24 k-points, bands at 4 k-points, spin-polarised): 8.6 min on 16 vCPUs (AMD EPYC).", "r²SCAN single point with independent-particle optics, 2 runs (30 atoms, 120 k-points, spin-polarised): 67 s (1 k-point for the optics, 66 empty bands) and 21 min (110 empty bands) on 16 vCPUs (AMD EPYC).", "Together these used 8.2 vCPU-hours."]}}